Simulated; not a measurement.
{"defect": "a vacancy of O", "place": "5.1 Å from the electrode's outer plane at interface 1, in the amorphous Ta₂O₅", "stack": "amorphous Ta₂O₅ between TiN(001) electrodes", "series": ["A vacancy of O, in a stack of amorphous Ta₂O₅ between TiN(001) electrodes, by its depth"], "model": "The clean cell has 270 atoms and an area of 116 Å², with sides of 10.8 and 10.8 Å. It repeats the electrode and the oxide with no vacuum, so it's a shorted capacitor with two interfaces, whose outer planes of metal are 18.3 Å apart. The electrode is 5 atomic planes of rock-salt TiN(001). It has r²SCAN's lattice. The oxide has its exact formula, with no further oxygen for the electrode. So thin a glass lies partly in layers along the electrodes. The learned potential PET-MAD melted the oxide and cooled it over 19 ps to its bulk's density, with springs that kept the electrode whole and the layers from mixing. r²SCAN took the lowest of 3 such stacks, tried 28 local disturbances on it (none of the last round lowered it by over 0.06 eV), and relaxed its atoms and period. It is one model, and a real interface has many structures. A barrier comes from a straight line through the oxide's inner potentials, extended towards the metal, though in a glass they can bend. ", "method": "Plane-wave PAW DFT, with waves that fade out about a cutoff of 510 eV and end at 561, a shifted 2×2×1 k-mesh and 0.2 eV of Gaussian smearing, extrapolated to none. The meta-GGA r²SCAN and the screened hybrid HSE06 each relaxed all the atoms, and the meta-GGA LAK is a single point on r²SCAN's structures. Each functional's last run had a search for lower electronic states, and a free spin unless a note says otherwise. A hybrid gives the oxide the widest gap of these, and is the least suited to the metal. The learned potential PET-MAD relaxed 10 starts at this site. r²SCAN relaxed 3 of the resulting forms and the unrelaxed site, and then the lowest with its ions moved as for a higher and a lower charge. HSE06 began from r²SCAN's lowest, from any near rival of another charge, from the unrelaxed site, and with those moves if a level lay near the Fermi level. Before r²SCAN's lowest form was chosen, another learned potential relaxed 64 distortions of the best so far, and r²SCAN relaxed 3 of the new forms that it gave. The lattice is the clean stack's. Every formation energy includes r²SCAN's step to a 4×4×1 mesh, which is −0.00 eV. The oxide's band edges are its bulk's in the same functional, lined up by the potential at its inner atoms. A glass's lie in the tails of its bands. The cell is neutral, so any charge on the defect comes from the electrodes, whose Fermi level sets it. Every value is for this cell's 8.6 × 10¹³ defects per cm², with no correction to a lone defect. Inside the oxide that density favours smaller charges, lowers a positive defect's levels and raises a negative one's. No value has vibrations or temperature.", "known_errors": "Against 10 measured barriers for electrons, in stacks with stoichiometric interfaces, HSE06 was 1.34 eV off on average (42% of their size), mostly too low. That failed our check, as it did no better between like cases than predicting no change. Against 8 measured barriers for electrons, in stacks with oxidised interfaces, HSE06 was 0.80 eV off on average (25% of their size), mostly too low. That failed our check, as it did no better between like cases than predicting no change. A defect's shift of the barrier had the measured sign in 9 of 9 cases in HSE06, as a median over sites, though 7 of those medians were under 0.1 eV. No formation energy or size of a shift was checked. Where this model's barriers differ from a real gate's, a defect inside the oxide can take another charge there, and its energy differs by about its charge times that. In r²SCAN, doubling the cell's area (at one k-point) lowered the formation energies of charged defects inside the oxide by 0.07 to 0.21 eV in HfO₂ (four cases, averaging 3.5% of their mean size) and by 0.4 to 0.5 eV in SiO₂ (three, 23%). It moved two in amorphous Al₂O₃ by −0.1 and +0.7 eV, the second of which had rebuilt the small cell's glass, and two at an interface by up to 0.06 eV. A harder search, from other random starts, agreed within 0.02 eV in 22 of 23 sampled cases, and lowered one O vacancy in a glass by 1.4 eV (23%). Both used only PET-MAD. Further starts from another learned potential lowered 5 of 50 cases by over 0.1 eV, by a median of 0.4 eV (19%) and up to 4.8, and the method says whether this case had those. No search annealed, so a lower form can still be missed, above all in a glass.", "notes": ["In HSE06 the bonding also changed over 5 Å from the defect (Ta141–O209 and O179–Ta184), which is particular to this model, and the bands' shifts include that dipole. Atoms there moved by up to 1.1 Å, so in another cell the energy could differ by half an eV or more.", "In LAK and r²SCAN the oxide's inner atoms hold a little charge at the Fermi level, in the tails of the electrode's states or in states of their own.", "In LAK charge +2 is only 0.06 eV higher."], "conventions": "A formation energy exchanges atoms with O₂ molecules. Edges and peaks count from the Fermi level, and the near atoms' places from the defect, with z rising through the oxide from interface 1 to 2. The barrier runs from the Fermi level to the oxide's conduction edge, and HSE06's is for its own relaxed stack. The bands' shift fades towards a far electrode because the two are shorted. A peak is one in the density of Kohn–Sham states on the oxide's atoms near the defect, between −5 and +2.8 eV, and isn't a charge transition level. An orbital of both spins that lay wholly on those atoms would count as two states. The defect's charge state counts from the clean site, and is inferred from the count of electrons, the spin and the electrode's gain of Bader electrons, where those agree. Other charge states are given if they were found within 0.7 eV in r²SCAN, or 0.35 in HSE06. The electrode's gain is a tenth to four fifths of the charge, since the oxide's polarisation offsets part of it, and its outer layer can take part. The energy of moving this site's O atom elsewhere is the vacancy's formation energy plus that of the O in its new place, in a separate cell with r²SCAN's structure, so the two don't interact. A negative scavenging energy means that the electrode's interior would take it. An O that is added at the interface often takes another's site and pushes that one along it or into the oxide, so its energy depends on this model's structure.", "the_site_in_the_clean_stack_in_r²SCAN": [{"atom": "O170", "bonds_angstrom": ["Ta 2.02", "Ta 2.11", "Ta 2.17"], "bader_charge": -1.28}], "formation_energy_eV": {"HSE06": 5.39, "LAK": 6.41, "r²SCAN": 6.01}, "inferred_charge_state": {"HSE06": "+2", "LAK": "+1", "r²SCAN": "+2"}, "other_charge_states_found_eV_higher": {"LAK": {"+2": 0.06}}, "scavenging_energies_eV": {"on an inner site of the electrode's N, which is pushed towards the interface or into it": {"HSE06": 6.27, "LAK": 6.96, "r²SCAN": 6.5}, "in a vacancy of N that the electrode already has": {"HSE06": 1.22, "LAK": 1.79, "r²SCAN": 1.29}}, "electron_barrier_of_the_clean_interface_eV": {"HSE06": 0.63, "LAK": 0.4, "r²SCAN": 0.38}, "agreement_of_the_functionals": {"formation_energy": "the same sign in all, with a spread of 1.02 eV, or 17% of its mean size"}, "relaxed_structure": {"HSE06": {"bonds_angstrom": {"Ta262": {"O143": 1.82, "O266": 1.85, "O239": 1.9, "O200": 1.95, "O131": 2.12, "O241": 2.65}, "Ta202": {"O257": 1.89, "O192": 1.91, "O132": 1.96, "O235": 2.04, "O155": 2.05, "O219": 2.08}, "Ta228": {"O164": 1.81, "O206": 1.91, "O239": 1.95, "O214": 2.1, "O220": 2.22, "N114": 2.27, "O169": 2.74}}, "distances_across_the_vacancy_angstrom": {"Ta262–Ta228": {"now": 3.72, "clean": 3.26}, "Ta202–Ta228": {"now": 4.91, "clean": 3.8}, "Ta262–Ta202": {"now": 4.74, "clean": 3.82}}, "new_bonds_between_host_atoms_angstrom": {"N114–Ta228": 2.27, "O131–Ta262": 2.12, "Ta141–O209": 2.23, "Ta167–O227": 2.44, "O169–Ta228": 2.74, "O179–Ta184": 2.18, "O241–Ta262": 2.65}, "broken_bonds_angstrom": {"O143–Ta167": 3.51, "Ta160–O201": 3.09, "O171–Ta262": 3.75, "Ta217–O257": 3.01}, "largest_move_of_a_host_atom_angstrom": {"within 5 Å": 1.24, "beyond": 1.06}, "near_atoms_angstrom": {"O143": [-0.75, -1.41, 0.79], "Ta262": [-2.22, -0.39, 0.53], "O239": [-2.02, 0.24, -1.26], "O219": [1.66, -1.84, -0.51], "O220": [-0.06, 2.12, -1.42], "O132": [1.73, 1.31, 1.37], "Ta202": [2.52, -0.33, 0.64], "O266": [-2.07, 1.28, 1.31], "O235": [1.48, -1.46, 1.98], "O192": [2.64, 0.66, -0.98], "Ta228": [-0.86, 0.58, -2.8], "Ta230": [0.46, -3.03, 1.15], "O206": [1.02, 0.5, -3.13], "O214": [-0.95, -1.51, -3.02], "O241": [-2.66, -2.51, -1.0], "O140": [0.3, 3.72, 0.85], "Ta151": [1.43, 2.91, 2.2], "O200": [-3.28, -1.03, 2.03], "O164": [-1.77, 2.07, -3.27], "O131": [-4.23, -0.48, -0.14], "O155": [3.61, -0.19, 2.37], "O257": [4.23, -1.03, 0.23], "O169": [-3.4, -0.41, -3.18], "N114": [-1.14, 0.15, -5.01]}}, "r²SCAN": {"bonds_angstrom": {"Ta262": {"O143": 1.82, "O266": 1.88, "O239": 1.91, "O200": 1.95, "O131": 2.2, "O241": 2.45}, "Ta202": {"O192": 1.9, "O132": 1.97, "O257": 1.97, "O155": 1.99, "O235": 2.07, "O219": 2.08}, "Ta228": {"O164": 1.82, "O206": 1.91, "O239": 1.93, "O214": 2.12, "N114": 2.25, "O220": 2.32, "O169": 2.64}}, "distances_across_the_vacancy_angstrom": {"Ta262–Ta228": {"now": 3.73, "clean": 3.24}, "Ta202–Ta228": {"now": 4.82, "clean": 3.78}, "Ta262–Ta202": {"now": 4.71, "clean": 3.81}}, "new_bonds_between_host_atoms_angstrom": {"N114–Ta228": 2.25, "O131–Ta262": 2.2, "O169–Ta228": 2.64, "O241–Ta262": 2.45}, "broken_bonds_angstrom": {"O143–Ta167": 3.36, "Ta160–O201": 2.84, "O171–Ta262": 3.2}, "largest_move_of_a_host_atom_angstrom": {"within 5 Å": 0.92, "beyond": 0.35}}, "r²SCAN's other form, which is the lowest in LAK": {"bonds_angstrom": {"Ta262": {"O200": 1.85, "O143": 1.87, "O239": 1.92, "O266": 1.94, "O171": 2.04}, "Ta202": {"O192": 1.93, "O257": 1.99, "O132": 2.01, "O155": 2.02, "O219": 2.12, "O235": 2.14}, "Ta228": {"O164": 1.79, "O239": 1.9, "O206": 1.92, "O220": 2.06, "O214": 2.15}}, "distances_across_the_vacancy_angstrom": {"Ta262–Ta228": {"now": 3.71, "clean": 3.24}, "Ta202–Ta228": {"now": 4.44, "clean": 3.78}, "Ta262–Ta202": {"now": 4.26, "clean": 3.81}}, "broken_bonds_angstrom": {"O143–Ta167": 3.02, "Ta168–O239": 2.93}, "largest_move_of_a_host_atom_angstrom": {"within 5 Å": 0.58, "beyond": 0.18}}}, "other_minima_without_the_electronic_search": {"HSE06": [{"eV_higher": 0.44}, {"eV_higher": 0.51, "spin_in_the_oxide_muB": 0.9}], "r²SCAN": [{"eV_higher": 0.09}, {"eV_higher": 0.16, "spin_in_the_oxide_muB": 0.8}, {"eV_higher": 0.19, "spin_in_the_oxide_muB": 0.9}, {"eV_higher": 0.35}]}, "electrons": {"HSE06": {"oxide_edges_nearest_the_defect_in_the_clean_stack_eV": {"valence": -4.09, "conduction": 0.69}, "those_edges_as_the_layer_of_defects_shifts_them_eV": {"valence": -4.31, "conduction": 0.47}, "peaks_that_it_adds_in_that_gap": "none found", "bader_electrons_gained_by_the_electrode": 0.78, "bader_charges": {"Ta262": 3.03, "Ta202": 3.06, "Ta228": 2.98}, "their_changes_from_the_clean_stack": {"Ta262": -0.1, "Ta202": -0.03, "Ta228": -0.09}, "spin_on_the_near_atoms_muB": 0.0, "shift_of_the_oxide's_bands_eV_by_distance_from_that_interface": {"5 Å": -0.28, "8 Å": -0.2, "10 Å": -0.07, "12 Å": -0.05, "14 Å": 0.02}}, "LAK": {"oxide_edges_nearest_the_defect_in_the_clean_stack_eV": {"valence": -3.46, "conduction": 0.45}, "those_edges_as_the_layer_of_defects_shifts_them_eV": {"valence": -3.58, "conduction": 0.33}, "peaks_that_it_adds_in_that_gap": [{"eV": -0.62, "state": "filled", "states_on_the_near_atoms": 0.5, "mostly_on": ["Ta202"]}], "bader_electrons_gained_by_the_electrode": 0.4, "bader_charges": {"Ta262": 3.04, "Ta202": 2.77, "Ta228": 3.01}, "their_changes_from_the_clean_stack": {"Ta262": -0.1, "Ta202": -0.33, "Ta228": -0.07}, "spin_on_the_near_atoms_muB": 0.55, "shift_of_the_oxide's_bands_eV_by_distance_from_that_interface": {"5 Å": -0.12, "8 Å": -0.12, "10 Å": -0.05, "12 Å": -0.03, "14 Å": -0.01}}, "r²SCAN": {"oxide_edges_nearest_the_defect_in_the_clean_stack_eV": {"valence": -3.29, "conduction": 0.43}, "those_edges_as_the_layer_of_defects_shifts_them_eV": {"valence": -3.49, "conduction": 0.24}, "peaks_that_it_adds_in_that_gap": "none found", "bader_electrons_gained_by_the_electrode": 0.69, "bader_charges": {"Ta262": 2.97, "Ta202": 2.98, "Ta228": 2.89}, "their_changes_from_the_clean_stack": {"Ta262": -0.08, "Ta202": -0.03, "Ta228": -0.11}, "spin_on_the_near_atoms_muB": 0.0, "shift_of_the_oxide's_bands_eV_by_distance_from_that_interface": {"5 Å": -0.24, "8 Å": -0.11, "10 Å": -0.04, "12 Å": -0.02, "14 Å": 0.0}}}, "run_times": ["search of the defect's forms with the learned potential PET-MAD, 5 runs (269 to 271 atoms): 127 to 687 s each on 16 vCPUs (Intel Xeon).", "relaxation with r²SCAN, 17 runs (269 to 271 atoms): 133 to 3,360 s each on 16 vCPUs (AMD EPYC, AMD EPYC 9755, Intel Xeon, Intel Xeon 6975P-C, Intel Xeon Platinum 8259CL).", "single point with r²SCAN, 10 runs (269 to 271 atoms): 274 to 1,980 s each on 32 vCPUs (AMD EPYC, AMD EPYC 9755, Intel Xeon).", "relaxation with r²SCAN, 9 runs (269 atoms): 508 to 3,848 s each on 32 vCPUs (AMD EPYC, Intel Xeon).", "relaxations with a learned potential, and not DFT, 5 runs (269 to 271 atoms): 8 to 18 s each on one shared H100.", "single point with r²SCAN, 4 runs (269 atoms): 19 to 45 s each on one H100.", "relaxation with r²SCAN (270 atoms): 17 s on one H100.", "single point with HSE06 (270 atoms): 236 s on one H200.", "relaxation with HSE06 (270 atoms): 2,590 s on 32 vCPUs (Intel Xeon).", "run in the DFT code that needed a larger machine, 4 runs (269 to 271 atoms): 1,549 to 6,436 s each on 60 vCPUs (AMD EPYC, Intel Xeon).", "single point with HSE06, 6 runs (269 to 271 atoms): 220 to 610 s each on one H100.", "relaxation with HSE06, 5 runs (269 to 270 atoms): 103 to 757 s each on one H100.", "single point with LAK, 5 runs (269 to 271 atoms): 605 to 2,127 s each on 32 vCPUs (AMD EPYC, AMD EPYC 9755, Intel Xeon).", "single point with LAK, 3 runs (269 atoms): 40 to 48 s each on one H100.", "survey of an interstitial's places with the learned potential PET-MAD, 2 runs (271 atoms): 80 to 199 s each on 16 vCPUs (Intel Xeon).", "single point with PBEsol, 5 runs (269 to 271 atoms): 385 to 1,774 s each on 32 vCPUs (AMD EPYC, Intel Xeon)."]}